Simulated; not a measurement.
{"formula": "Eu2I3Br", "space_group": "P3m1", "property": "band gap", "method": {"name": "HSE06, without phonons or spin–orbit coupling, but for the values that name the coupling", "program": "our DFT code", "known_error": "In our tests on three rock-salt chalcogenides of divalent europium, HSE06's gap was 1 to 1.5 eV narrower than the measured one, and we have no test on its other compounds."}, "notes": ["The least direct gap is taken within one spin.", "With divalent europium this gap depends on the code: VASP's is usually about 0.3 eV narrower than our DFT code's.", "That is with the moments along c, and is only an estimate, since a magnet's band edges may be other states in the two methods.", "The remaining notes are on the crystal's structure and ground state.", "r²SCAN can make the volume of a compound of divalent Eu 5% too small.", "r²SCAN puts europium's filled 4f states too high, so the real gap may be much wider than r²SCAN's.", "r²SCAN+rVV10 can choose the wrong magnetic order, or give one to a crystal that really has none."], "caution": "The crystal's structure or ground state is in some doubt; see the notes after the results.", "values": {"band_gap_eV": 2.95, "gap_type": "indirect", "valence_top_at": "Γ", "conduction_bottom_at": "M", "least_direct_gap_eV": 3.06, "least_direct_gap_at": "M", "band_gap_with_spin_orbit_eV": 2.72}, "structure": {"cell": {"a": 4.607, "c": 26.904}, "sites": [["Eu", "1a", 0, 0, 0], ["Eu", "1a", 0, 0, 0.262], ["Eu", "1b", "1/3", "2/3", 0.4761], ["Eu", "1b", "1/3", "2/3", 0.7382], ["I", "1a", 0, 0, 0.5451], ["I", "1a", 0, 0, 0.8065], ["I", "1b", "1/3", "2/3", 0.0684], ["I", "1c", "2/3", "1/3", 0.1933], ["I", "1c", "2/3", "1/3", 0.67], ["I", "1c", "2/3", "1/3", 0.9319], ["Br", "1b", "1/3", "2/3", 0.3168], ["Br", "1c", "2/3", "1/3", 0.422]], "relaxed_in": "r²SCAN+rVV10", "starting_structure": "a calculated one from the Open Quantum Materials Database"}, "ground_state": {"method": "r²SCAN+rVV10", "program": "our DFT code", "energy_above_hull_meV_per_atom": 40, "band_gap_eV": 0.94, "band_gap_with_spin_orbit_eV": 0.71, "magnetic_order": "ferromagnetic", "kind_of_order_is_decided_in_this_method": false}, "notes_on_the_results": {"notes": ["Both edges belong to the majority spin.", "The gap with spin–orbit coupling is HSE06's, less the 0.23 eV that the coupling takes from the gap in r²SCAN+rVV10 on this structure.", "The remaining notes are on the crystal's structure and ground state.", "The crystal's relaxation moved far from the starting structure.", "The magnetic order is undecided, since the lowest states are too close to rank with confidence."]}, "run_times": {"this_property": ["Our DFT code, HSE06 single point with band energies (12 atoms, 25 k-points, bands at 5 k-points, spin-polarised): 2.9 min on 16 vCPUs (Intel Xeon)."]}}